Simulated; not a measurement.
{"formula": "TlNO2", "space_group": "P3_121", "property": "band gap", "method": {"name": "HSE06, without phonons or spin–orbit coupling, but for the values that name the coupling", "program": "dft", "known_error": "In our tests on 150 semiconductors to which it gave 1 to 4 eV, HSE06 missed the measured gap by 0.3 eV on average, and was up to about 1 eV too narrow in ionic ones."}, "notes": ["HSE06's band edges were sought on its k-mesh, at points where the ground state's bands lie at or near their edges, and where its own levels pointed to a narrower gap. So a place that symmetry doesn't fix is usually taken from those bands, and is only rough.", "The change that spin–orbit coupling makes to the gap is from HSE06 made self-consistent with it.", "In our tests on 16 gaps under 4 eV, HSE06 with the coupling was 0.2 eV narrower than measured on average, and it can be 1 eV narrower in an ionic crystal.", "Coordinates of k are in the reciprocal axes of the conventional cell."], "structure": {"cell": {"a": 5.564, "c": 7.343}, "sites": [["Tl", "3a", 0.2953, 0, "1/3"], ["N", "3b", 0.3103, 0, "5/6"], ["O", "6c", 0.123, 0.4933, 0.0475]], "relaxed_in": "r²SCAN", "starting_structure": "a calculated one from the Materials Project"}, "values": {"band_gap_eV": 2.96, "gap_type": "indirect", "valence_top_at": "near k = (0.03, 0, 0.26)", "conduction_bottom_at": "Γ", "least_direct_gap_eV": 3.02, "least_direct_gap_at": "near k = (0.01, 0, 0.19)", "band_gap_with_spin_orbit_eV": 2.87, "gap_type_with_spin_orbit": "indirect, but nearly direct", "least_direct_gap_with_spin_orbit_eV": 2.88}, "ground_state": {"method": "r²SCAN", "program": "dft", "energy_above_hull_meV_per_atom": 143, "band_gap_eV": 1.86, "band_gap_with_spin_orbit_eV": 1.79, "magnetic_order": "none"}, "notes_on_the_results": {"notes": ["At their nearest, the two edges' k-points lie 0.22 Å⁻¹ apart."]}, "run_times": {"this_property": ["HSE06 single point with band energies, 2 runs (12 atoms): 13 s (18 k-points, bands at 2 k-points) and 30 s (48 k-points, bands at 6 k-points) on 16 vCPUs (AMD EPYC).", "HSE06+SOC single point with band energies (12 atoms, 18 k-points, bands at 2 k-points): 91 s on 16 vCPUs (AMD EPYC).", "Together these used 36 vCPU-minutes."]}}